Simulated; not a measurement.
{"formula": "V4CoIr3", "space_group": "I4/mmm", "property": "relaxed structure and formation energy", "method": {"name": "r²SCAN", "program": "dft", "known_error": "On magnetic metals in our tests, it missed measured formation enthalpies by 0.08 eV per atom and volumes by 2% on average. Its competing phases and elements may have used any of our builds. Put on one zero, their energies agreed within 0.13 meV per atom in nine of ten, but about one magnetic run in fifty ended in another state."}, "notes": ["A learned potential took the relaxation's first steps, and DFT finished it. No distortion of lower symmetry was looked for, except any that an order of spins or orbitals brings, so the crystal may be unstable against one.", "The values with spin–orbit coupling rest on a further run, with no atom moved and the spins started along c. All the others leave it out.", "The hull is built from a list of measured and predicted phases of these elements, in the same method. Most of those were relaxed by a learned potential and then loosely by DFT, which in a few left the potential's cell as it was.", "In our tests the cohesive energies of 22 transition metals missed by 0.4 eV per atom on average, and a compound carries its elements' errors in proportion.", "The states at the Fermi level are averaged over about 0.1 eV.", "A label such as Ir1 counts that element's sites, in the structure's order.", "The formation energy is relative to bcc V, ferromagnetic fcc Co (lower in r²SCAN than its usual form) and fcc Ir.", "Our list of phases has no other structure of this formula, so none was compared.", "r²SCAN puts the magnetic metals Cr, Fe and Co too low in energy beside many of their compounds, so one that has been made can seem unstable, most of all where that element is among its competing phases. In our tests, the formation energies of CoSb, Co₂P, Zr₂Co, HfCo₂, FeGe, FeSi and Cr₃Si lay about 0.1 to 0.2 eV per atom above measured ones, but those of Pt's alloys with Cr or Fe (CrPt₃, FePt, FePt₃ and Fe₃Pt) lay about as far below.", "r²SCAN can give a metal moments that are too large, or that the real one lacks, and can choose the wrong order."], "caution": "Some of these results are doubtful; see the notes after them.", "structure": {"cell": {"a": 3.861, "c": 14.275}, "sites": [["V", "8g", 0, 0.5, 0.1222], ["Co", "2a", 0, 0, 0], ["Ir", "2b", 0, 0, 0.5], ["Ir", "4e", 0, 0, 0.248]], "relaxed_in": "r²SCAN", "before_relaxation": {"source": "a calculated one from the Alexandria database", "space_group": "I4/mmm", "cell": {"a": 3.844, "c": 14.558}, "sites": [["V", "8g", 0, 0.5, 0.122], ["Co", "2a", 0, 0, 0], ["Ir", "2b", 0, 0, 0.5], ["Ir", "4e", 0, 0, 0.2486]]}}, "values": {"formation_energy_eV_per_atom": -0.435, "energy_above_hull_meV_per_atom": 84, "cohesive_energy_eV_per_atom": 6.03, "band_gap_eV": 0.0, "states_at_fermi_level_per_eV_per_atom": 0.8, "unenhanced_sommerfeld_coefficient_mJ_per_K2_per_mol_of_atoms": 1.89, "density_g_per_cm3": 13.1, "volume_Å3_per_atom": 13.3, "magnetic_order": "antiferromagnetic", "kind_of_order_is_decided_in_this_method": true, "net_moment_μB_per_formula_unit": 0.0, "formation_energy_with_spin_orbit_eV_per_atom": -0.436, "band_gap_with_spin_orbit_eV": 0.0, "states_at_fermi_level_with_spin_orbit_per_eV_per_atom": 0.82, "dimensions_of_bonding": 3, "is_polar": false, "nearest_neighbours_Å": {"V–Co": 2.6, "V–Ir": 2.6}, "neighbours": {"V": "2 Co at 2.60 Å, 6 Ir (2 at 2.60, 2 at 2.64 and 2 at 2.68 Å) and 4 V at 2.73 Å [cuboctahedron]", "Co": "8 V at 2.60 Å and 4 Ir at 2.73 Å [cuboctahedron]", "Ir1": "8 V at 2.60 Å and 4 Co at 2.73 Å [cuboctahedron]", "Ir2": "8 V (4 at 2.64 and 4 at 2.68 Å) and 4 Ir at 2.73 Å [cuboctahedron]"}, "shortest_distances_of_other_pairs_Å": {"Co–Co": 3.86}, "lowest_mixture_of_other_formulas": [{"formula": "VIr", "space_group": "Cmmm", "share_of_atoms": 0.625, "formation_energy_eV_per_atom": -0.605, "structure_is_from": "the Materials Project"}, {"formula": "V3Ir", "space_group": "Pm-3n", "share_of_atoms": 0.25, "formation_energy_eV_per_atom": -0.563, "structure_is_from": "the Materials Project"}, {"formula": "Co", "share_of_atoms": 0.125}], "energy_above_that_mixture_meV_per_atom": 84}, "notes_on_the_results": {"notes": ["In its magnetic order, a distortion strains the crystal by up to 0.5% and shifts atoms by up to 0.03 Å, which is averaged out in the structure that is given."]}, "run_times": {"relaxation_and_ground_state": ["The learned potential PET-OMat, first guess at the structure, which DFT may not use (8 atoms): 8 s on 4 vCPUs (AMD EPYC).", "r²SCAN single point, 14 runs: from 9 s (8 atoms, 400 k-points, light settings) to 78 s (8 atoms, 400 k-points, spin-polarised, light settings) on 4 vCPUs (AMD EPYC), summing to 6.3 min.", "r²SCAN single point, 5 runs (spin-polarised): from 18 s (8 atoms, 1,176 k-points) to 53 s (16 atoms, 588 k-points) on 16 vCPUs (AMD EPYC), summing to 2.2 min.", "r²SCAN relaxation, 5 runs (spin-polarised): from 13 s (8 atoms, 400 k-points, 6 steps) to 38 s (16 atoms, 486 k-points, 5 steps) on 16 vCPUs, summing to 2.2 min.", "r²SCAN single point, 4 runs (16 atoms, 200 k-points, spin-polarised, light settings): 28 to 44 s each on 16 vCPUs (AMD EPYC), summing to 2.4 min.", "r²SCAN single point with band energies (16 atoms, 588 k-points, bands at 282 k-points, spin-polarised): 91 s on 16 vCPUs (AMD EPYC).", "r²SCAN single point with density of states (16 atoms, 96 k-points, 768-point k-mesh for the density of states, spin-polarised): 39 s on 16 vCPUs (AMD EPYC).", "r²SCAN+SOC single point with density of states (16 atoms, 96 k-points, 768-point k-mesh for the density of states): 2.2 min on 16 vCPUs (AMD EPYC).", "Together these used 3.4 vCPU-hours."]}}